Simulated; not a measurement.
{"formula": "SrZrTe4", "space_group": "Cmcm", "property": "Bader charges", "method": {"name": "r²SCAN+rVV10, with Bader's analysis of the density", "program": "our DFT code", "known_error": "In our tests on over 100 crystals, our DFT code's and VASP's mean charges of an element differed by 0.01 e in the median, and by about 0.3 e at most, in perchlorates, where our DFT code's match a calculation with all the electrons."}, "notes": ["Sites are numbered by element in the order of the structure's list, and are given only where an element's atoms differ by 0.05 e or more.", "A Bader charge is not an oxidation state: in a salt it's usually smaller, and in an alloy it also counts how the atoms share the space.", "Our own script averages the atoms' charges, and gives any maximum of the density on a bond between two like atoms of a non-metal or metalloid to those atoms.", "Electrons between the atoms, as in an electride, count as an atom's unless the density has a maximum there.", "The values leave out spin–orbit coupling."], "structure": {"cell": {"a": 5.679, "b": 23.68, "c": 5.883}, "sites": [["Sr", "4c", 0, 0.1311, 0.25], ["Zr", "4c", 0, 0.4182, 0.25], ["Te", "4c", 0, 0.5456, 0.25], ["Te", "4c", 0, 0.9332, 0.25], ["Te", "8f", 0, 0.3102, 0.0078]], "relaxed_in": "r²SCAN+rVV10", "starting_structure": "a calculated one from the Open Quantum Materials Database"}, "values": {"mean_charges_e": {"Sr": 1.48, "Zr": 1.76, "Te": -0.81}, "charges_of_unlike_sites_e": {"Te1": -0.99, "Te2": -1.08, "Te3": -0.59}, "mean_basin_volumes_Å3": {"Sr": 21.1, "Zr": 15.0, "Te": 40.4}}, "ground_state": {"method": "r²SCAN+rVV10", "program": "our DFT code", "energy_above_hull_meV_per_atom": 116, "magnetic_order": "none"}, "run_times": {"this_property": ["Our DFT code, r²SCAN+rVV10 single point with Bader charges (12 atoms, 280 k-points): 27 s on 16 vCPUs (Intel Xeon)."]}}